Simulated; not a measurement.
{"formula": "Al8Ta6O27F", "space_group": "P1", "property": "relaxed structure and formation energy", "method": {"name": "r²SCAN", "program": "dft", "known_error": "On oxides and halides in our tests, it missed measured formation enthalpies by 0.07 eV per atom and volumes by 1% on average. Its competing phases and elements may have used any of our builds. Put on one zero, their energies agreed within 0.13 meV per atom in nine of ten, but about one magnetic run in fifty ended in another state."}, "notes": ["A learned potential took the relaxation's first steps, and DFT finished it. No distortion of lower symmetry was looked for, except any that an order of spins or orbitals brings, so the crystal may be unstable against one.", "The values with spin–orbit coupling rest on a further run, with no atom moved and the spins started along c. All the others leave it out.", "The hull is built from a list of measured and predicted phases of these elements, in the same method. Most of those were relaxed by a learned potential and then loosely by DFT, which in a few left the potential's cell as it was.", "In our tests the cohesive energies of 22 transition metals missed by 0.4 eV per atom on average, and a compound carries its elements' errors in proportion.", "A label such as Al1 counts that element's sites, in the structure's order.", "The formation energy is relative to fcc Al, bcc Ta, O₂ molecules and F₂ molecules.", "Our list of phases has no other structure of this formula, so none was compared.", "The relaxed crystal is itself among the listed phases, one from the Materials Project.", "Where the moments lie on non-metals, the gap in r²SCAN can be far narrower than a hybrid functional's.", "r²SCAN can choose the wrong magnetic order, or give one to a crystal that really has none."], "caution": "Some of these results are doubtful; see the notes after them.", "values": {"formation_energy_eV_per_atom": -3.16, "energy_above_hull_meV_per_atom": 41, "cohesive_energy_eV_per_atom": 6.83, "band_gap_eV": 0.24, "density_g_per_cm3": 6.81, "volume_Å3_per_atom": 10.17, "magnetic_order": "ferromagnetic", "kind_of_order_is_decided_in_this_method": false, "net_moment_μB_per_formula_unit": 1.0, "formation_energy_with_spin_orbit_eV_per_atom": -3.159, "band_gap_with_spin_orbit_eV": 0.25, "dimensions_of_bonding": 3, "is_polar": true, "nearest_neighbours_Å": {"Al–O": 1.82, "Ta–O": 1.9, "Al–F": 1.96}, "neighbours": {"Al1, Al2, Al4, Al7 and Al8": "6 O at 1.83 to 2.00 Å [AlO₆ octahedron, angles 77 to 100°]", "Al3, Al5 and Al6": "5 O at 1.82 to 1.96 Å and 1 F at 1.96 Å [AlO₅F octahedron, angles 78 to 102°]", "Ta1, Ta2, Ta3, Ta4, Ta5 and Ta6": "6 O at 1.90 to 2.10 Å [TaO₆ octahedron, uneven bonds, angles 75 to 102°]", "O1, O4, O5, O6, O7, O8, O9, O11, O13, O14, O17, O18, O19, O20, O21, O22, O25 and O27": "2 Al at 1.82 to 2.00 Å and 1 Ta at 1.90 to 1.97 Å", "O2, O10, O12, O15, O24 and O26": "1 Al at 1.88 to 1.89 Å and 2 Ta at 2.02 to 2.10 Å", "O3 and O16": "3 Ta at 2.06 Å", "O23": "3 Al at 1.90 Å", "F": "3 Al at 1.96 Å"}, "shortest_distances_of_other_pairs_Å": {"Al–Al": 2.76, "Ta–Ta": 3.24, "Al–Ta": 3.42}, "lowest_mixture_of_other_formulas": [{"formula": "AlTaO4", "space_group": "Pbcn", "share_of_atoms": 0.857, "formation_energy_eV_per_atom": -3.209, "structure_is_from": "the Materials Project"}, {"formula": "Al2O3", "space_group": "R-3c", "share_of_atoms": 0.099, "formation_energy_eV_per_atom": -3.308, "structure_is_from": "the Materials Project"}, {"formula": "AlF3", "space_group": "R-3c", "share_of_atoms": 0.032, "formation_energy_eV_per_atom": -3.87, "structure_is_from": "the Materials Project"}, {"formula": "O2", "space_group": "C2/m", "share_of_atoms": 0.012, "formation_energy_eV_per_atom": -0.028, "structure_is_from": "the Materials Project"}], "energy_above_that_mixture_meV_per_atom": 41}, "structure": {"cell": {"a": 7.374, "b": 8.656, "c": 8.656, "alpha": 95.08, "beta": 115.21, "gamma": 115.21}, "sites": [["Al", "1a", 0, 0, 0], ["Al", "1a", 0.0468, 0.7689, 0.2303], ["Al", "1a", 0.182, 0.3651, 0.6435], ["Al", "1a", 0.4084, 0.7098, 0.2899], ["Al", "1a", 0.5037, 0.504, 0.5036], ["Al", "1a", 0.5516, 0.2736, 0.7345], ["Al", "1a", 0.677, 0.8607, 0.138], ["Al", "1a", 0.9079, 0.2102, 0.7894], ["Ta", "1a", 0.0678, 0.6542, 0.8416], ["Ta", "1a", 0.4056, 0.8163, 0.6786], ["Ta", "1a", 0.4929, 0.403, 0.0921], ["Ta", "1a", 0.5691, 0.153, 0.3421], ["Ta", "1a", 0.9071, 0.3163, 0.1797], ["Ta", "1a", 0.9938, 0.9048, 0.591], ["O", "1a", 0.0013, 0.1265, 0.6427], ["O", "1a", 0.046, 0.8789, 0.8419], ["O", "1a", 0.0612, 0.6969, 0.6089], ["O", "1a", 0.0877, 0.4394, 0.7832], ["O", "1a", 0.1432, 0.682, 0.0853], ["O", "1a", 0.1609, 0.227, 0.9936], ["O", "1a", 0.2359, 0.4744, 0.2947], ["O", "1a", 0.2323, 0.0089, 0.213], ["O", "1a", 0.3071, 0.796, 0.4244], ["O", "1a", 0.3428, 0.0308, 0.6919], ["O", "1a", 0.3835, 0.5829, 0.6375], ["O", "1a", 0.4175, 0.805, 0.915], ["O", "1a", 0.4421, 0.3715, 0.849], ["O", "1a", 0.4993, 0.6239, 0.1435], ["O", "1a", 0.5448, 0.3782, 0.3442], ["O", "1a", 0.562, 0.1966, 0.1105], ["O", "1a", 0.5886, 0.9383, 0.2827], ["O", "1a", 0.6415, 0.1837, 0.5856], ["O", "1a", 0.662, 0.7286, 0.4945], ["O", "1a", 0.729, 0.5065, 0.7135], ["O", "1a", 0.7337, 0.9756, 0.7918], ["O", "1a", 0.8092, 0.2973, 0.9259], ["O", "1a", 0.8175, 0.7858, 0.032], ["O", "1a", 0.8418, 0.5275, 0.1931], ["O", "1a", 0.8813, 0.0831, 0.1383], ["O", "1a", 0.9221, 0.3059, 0.4175], ["O", "1a", 0.9448, 0.871, 0.3504], ["F", "1a", 0.3075, 0.2763, 0.5227]], "relaxed_in": "r²SCAN", "before_relaxation": {"source": "a calculated one from the Alexandria database", "space_group": "P1", "cell": {"a": 7.438, "b": 8.744, "c": 8.744, "alpha": 94.91, "beta": 115.16, "gamma": 115.16}, "sites": [["Al", "1a", 0, 0, 0], ["Al", "1a", 0.0453, 0.7758, 0.2235], ["Al", "1a", 0.1874, 0.3714, 0.6423], ["Al", "1a", 0.4139, 0.7173, 0.2876], ["Al", "1a", 0.5095, 0.5103, 0.5012], ["Al", "1a", 0.5573, 0.2793, 0.7325], ["Al", "1a", 0.686, 0.8644, 0.1328], ["Al", "1a", 0.9137, 0.2155, 0.789], ["Ta", "1a", 0.0727, 0.66, 0.8398], ["Ta", "1a", 0.4091, 0.8208, 0.6748], ["Ta", "1a", 0.4957, 0.4074, 0.089], ["Ta", "1a", 0.5763, 0.1577, 0.3403], ["Ta", "1a", 0.9132, 0.3244, 0.178], ["Ta", "1a", 0.9987, 0.9107, 0.5906], ["O", "1a", 0.0066, 0.1327, 0.6416], ["O", "1a", 0.0502, 0.8834, 0.8404], ["O", "1a", 0.0672, 0.7038, 0.6082], ["O", "1a", 0.0932, 0.4449, 0.782], ["O", "1a", 0.1496, 0.6892, 0.0834], ["O", "1a", 0.1648, 0.2294, 0.992], ["O", "1a", 0.242, 0.4816, 0.2931], ["O", "1a", 0.2435, 0.0188, 0.2132], ["O", "1a", 0.3086, 0.8012, 0.4205], ["O", "1a", 0.3484, 0.0365, 0.6903], ["O", "1a", 0.3864, 0.5877, 0.6337], ["O", "1a", 0.421, 0.809, 0.9114], ["O", "1a", 0.4455, 0.3747, 0.8461], ["O", "1a", 0.5049, 0.629, 0.1427], ["O", "1a", 0.5499, 0.3841, 0.3421], ["O", "1a", 0.5692, 0.2044, 0.1105], ["O", "1a", 0.5952, 0.944, 0.2786], ["O", "1a", 0.6479, 0.1897, 0.5841], ["O", "1a", 0.6666, 0.7352, 0.493], ["O", "1a", 0.7339, 0.5112, 0.7095], ["O", "1a", 0.7369, 0.9815, 0.7899], ["O", "1a", 0.8146, 0.3039, 0.9239], ["O", "1a", 0.8229, 0.7919, 0.0306], ["O", "1a", 0.8446, 0.5331, 0.1897], ["O", "1a", 0.8854, 0.0927, 0.1378], ["O", "1a", 0.9294, 0.3131, 0.4164], ["O", "1a", 0.9527, 0.8777, 0.3536], ["F", "1a", 0.3133, 0.2824, 0.521]]}}, "notes_on_the_results": {"notes": ["Through its 5 to 6 O and 0 to 1 F, each Al shares edges with 3 Al, and corners with 6 Ta. Through its 6 O, each Ta shares edges with 2 Ta, and corners with 8 Al.", "The magnetic order is undecided, since the lowest states are too close to rank with confidence. The spins lie 7.4 Å or more apart and hardly couple, so they would be paramagnetic at all but the lowest temperatures.", "Whether the band gap is direct is left open, since the calculated cell is nearly 2 copies of a smaller one, whose bands it folds together.", "Spin–orbit coupling changes the gap by at most a third, and on average narrows the direct gaps by under a third of the least one, so the bands are taken not to be inverted by it. Its band edges weren't searched for again with spin–orbit coupling, so its gap with that may be too wide."]}, "run_times": {"relaxation_and_ground_state": ["The learned potential PET-MAD, first guess at the structure, which DFT may not use (42 atoms): 16 s on 4 vCPUs (Intel Xeon).", "r²SCAN single point, 18 runs: from 19 s (42 atoms, 48 k-points, light settings) to 2.6 min (84 atoms, 60 k-points, spin-polarised) on 16 vCPUs (AMD EPYC), summing to 18 min.", "r²SCAN relaxation, 3 runs (42 atoms): from 49 s (100 k-points, 2 steps) to 3.5 min (100 k-points, spin-polarised, 8 steps) on 16 vCPUs (AMD EPYC), summing to 5.2 min.", "r²SCAN single point with band energies, 4 runs (42 atoms, spin-polarised): from 55 s (36 k-points, bands at 16 k-points) to 3.5 min (100 k-points, bands at 205 k-points) on 16 vCPUs (AMD EPYC), summing to 8.2 min.", "r²SCAN+SOC single point with band energies (42 atoms, 36 k-points, bands at 16 k-points): 1.8 min on 16 vCPUs (AMD EPYC).", "Together these used 8.8 vCPU-hours."]}}